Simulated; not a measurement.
{"formula": "Cs3KNa2I6", "space_group": "C2/m", "property": "orbital make-up of the electronic states", "method": {"name": "r²SCAN+rVV10, with Löwdin's projections of the states", "program": "our DFT code", "known_error": "In our tests on 61 crystals, our DFT code and VASP agreed within 0.05 eV on a centre and 1 point on a share nine times in ten, but another choice of orbitals often changes a share by 10 to 60% of itself, and typically moves a centre by 0.1 eV, or by 0.3 for an early metal's d and 0.7 for a metal's p."}, "notes": ["Our DFT code projects the states on free atoms' orbitals, made orthogonal by Löwdin's method, and our own script averages over energy, so counts and shares are approximate.", "A shell's centre is the mean energy of the middle 80% of its filled states, over all its element's atoms, and its marks are the means around their 10% and 90% points. Its count includes its share of the bonds, so a formally empty shell has one too.", "Energies are from the valence-band top, and states are counted down to −17 eV. A shell may have gaps between its marks, so its centre is a mean and needn't be a level. Weight in a distant band can pull a mark far out, and the centre too.", "The shares of the highest filled and the lowest empty state are means over any states that are degenerate with them. Those within 0.3 eV can differ, since a flatter band nearby can outweigh that state.", "The empty d shell of Cs isn't projected on, so the other atoms' shares take in part of that weight.", "These states are calculated without spin–orbit coupling, which would split Cs 5p and I 5p.", "The remaining notes are on the crystal's structure and ground state.", "The gap of a halide in r²SCAN+rVV10 is typically 25 to 35% too narrow, by our tests.", "With spin–orbit coupling a gap in r²SCAN+rVV10 is usually too narrow, so it needn't be nearer the real one than the gap without."], "caution": "Some of these results are doubtful; see the notes after them.", "structure": {"cell": {"a": 22.169, "b": 4.967, "c": 10.248, "beta": 105.82}, "sites": [["Cs", "2a", 0, 0, 0], ["Cs", "4i", 0.3371, 0, 0.6684], ["K", "2c", 0, 0, 0.5], ["Na", "4i", 0.3294, 0, 0.1613], ["I", "4i", 0.1636, 0, 0.6154], ["I", "4i", 0.1769, 0, 0.0583], ["I", "4i", 0.4842, 0, 0.2588]], "relaxed_in": "r²SCAN+rVV10", "starting_structure": "a calculated one from the Alexandria database"}, "values": {"filled_shells": {"Cs 5p": {"electrons_per_atom": 6.0, "centre_eV": -7.13, "lower_mark_eV": -7.2, "upper_mark_eV": -7.0}, "K 3p": {"electrons_per_atom": 6.0, "centre_eV": -12.29, "lower_mark_eV": -12.3, "upper_mark_eV": -12.2}, "I 5p": {"electrons_per_atom": 5.7, "centre_eV": -0.61, "lower_mark_eV": -1.3, "upper_mark_eV": -0.2}}, "shares_within_0.3_eV_of_the_valence_band_top_percent": {"I 5p": 98, "the rest": 2}, "shares_within_0.3_eV_of_the_conduction_band_bottom_percent": {"I 5p": 3, "the rest": 97}, "shares_of_the_highest_filled_state_percent": {"I 5p": 98, "the rest": 2}, "shares_of_the_lowest_empty_state_percent": {"I 5p": 1, "the rest": 99}}, "ground_state": {"method": "r²SCAN+rVV10", "program": "our DFT code", "energy_above_hull_meV_per_atom": 49, "magnetic_order": "none"}, "notes_on_the_results": {"notes": ["The highest energy at which Cs 5p holds most of the states is −6.92 eV, and the next band begins 5.40 eV above that. The highest energy at which K 3p holds most of the states is −12.22 eV, and the next band begins 1.20 eV above that.", "The rest of the states lies in shells that aren't named, such as most elements' outer s, or in no orbital, as between the atoms. At the conduction-band bottom it is so large that the named shells are a poor description. Most metals' empty p shells aren't projected on, so their neighbours' counts and shares take in part of that weight."]}, "run_times": {"this_property": ["Our DFT code, r²SCAN+rVV10 single point with density of states (12 atoms, 75 k-points, 864-point k-mesh for the density of states): 1.7 min on 16 vCPUs (Intel Xeon)."]}}